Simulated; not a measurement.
{"film": "ZrAl3", "face": "D0₂₃-ZrAl₃(110)", "precursor": "Zr(CH3O)(MeCp)2(CH3)", "co_reactants": ["Al(CH3)3", "H2"], "abbreviations": {"MeCpH": "1-methylcyclopentadiene, C6H8", "MeCp": "methylcyclopentadienyl, C6H7"}, "about": "A calculated cycle of thermal atomic layer deposition (ALD), in growth on one face of the film itself, so it says nothing of nucleation on another material. Its values are calculated, and use a measurement only where they say so. The precursor and the process may never have been tried, and volatility wasn't calculated. * marks an adsorbed species, (g) a gas and (s) a solid. Formulas show which atoms are joined, and no multiple bonds.", "caveat": "In rev-vdW-DF2's tests of this slab with Cl, CO and an adatom, a finer k-mesh than the energies' moved an energy of adsorption by up to 0.03 eV (1.9%), a wider cell (where the site was the same) by 0.01 eV (0.7%), and more held layers by 0.05 eV (3.6%), where the percentages are of those energies' mean size. The film is taken to be this form of the crystal, though it may grow in another, or be amorphous.", "series": ["Thermal ALD on D0₂₃-ZrAl₃(110) with Al(CH3)3 and then H2, in which the metal's precursor changes", "Thermal ALD on D0₂₃-ZrAl₃(110) from Zr(CH3O)(MeCp)2(CH3), in which the co-reactant changes", "Thermal ALD from Zr(CH3O)(MeCp)2(CH3) and Al(CH3)3 and then H2, in which the film or its face changes"], "conditions": "Zr(CH3O)(MeCp)2(CH3) at 10 Pa for 2 s, then Al(CH3)3 at 100 Pa for 10 s, then H2 at 100 Pa for 10 s, each followed by 5 s in vacuum. Single Al(CH3)3 units are in equilibrium with larger molecules, which are taken to land as such units with no barrier.", "method": {"slab": "The slab was cut from the crystal at rev-vdW-DF2's lattice (a = 4.007, c = 17.296 Å), and is 8.6 Å thick, with its lowest 57% of atoms held and Al outermost. In rev-vdW-DF2 it had the lowest surface energy of 26 endings of 5 low-index faces that aren't polar, each in its smallest cell, at chemical potentials midway between those of the film's equilibria with its two neighbouring solids.", "dft": "Plane-wave PAW DFT in our DFT code. Each adsorbed fragment and each step was calculated alone on a slab about 11 to 14 Å wide. Learned potentials proposed poses and paths, and rev-vdW-DF2 gave the structures and the adsorbates' harmonic vibrations. r²SCAN+rVV10, optB88-vdW and RPBE are single points on those. optB88-vdW is close kin to rev-vdW-DF2, so their agreement shows little. RPBE has no dispersion, and can leave a molecule unbound on those structures, which acts as a false barrier to its landing, so its kinetics means little for bulky precursors.", "network": "The steps were listed by rule: the loss of each ligand, the scissions of small fragments, chosen transfers of H and of ligands, and the ways to volatile products. A step outside that list may be faster. A metal complex or silane that any of our cycles doses is taken only in the pose in which it lands, even where a step makes it on the face. Some have a form that is lower by 0.2 to about 2 eV, so such a step can be far too slow. A larger ligand breaks down only by the one or two routes that a rough search with the learned potential PET-MAD found easiest, and takes H in one order. That choice matters: for one Ru precursor, adding other cycles' carbon fragments cut the growth 7 to 600 times, and the precursor's own deposition thousands of times. The co-reactant by itself runs on all this cycle's steps, which depend on the precursor's ligands, so its own deposit, and whether growth counts as self-limited, can differ greatly between cycles on one face.", "rates": "Harmonic transition-state theory, on the adsorbates' own modes less a saddle's lowest, with those under 50 cm⁻¹ raised to that, and ideal gases with their full entropy. There's no tunnelling, and equivalent paths count once. Diffusion and a molecule's landing in its adsorbed state are assumed to have no barrier. An atom joins or leaves a solid, with no barrier, as a bare adatom. On a flat face a lone one usually lies well above the solid, so the last ligand may leave more easily at a real step or island. A metal atom can also do so with one of the face's O, as at a kink, and in a further run with one halogen. Either can give etching, which may or may not be real. Where DFT's layers of a compound film's own elements, or of Al or Zn, gather into islands, atoms also pass straight between those and the solids, which can speed etching as well as growth, though a step's values are a lone adatom's. Other atoms first have to leave theirs.", "simulation": "Our own mean-field rate equations, with 15 sites a nm² and nothing fitted to measurements, ran from the clean face for up to 100 cycles. Residues can go on building up for thousands, so even a growth that isn't marked as still changing may later fall, or stop. By-products never return, one with a metal, Si or B but no C or H leaves no faster than its vapour pressure in that functional allows (where it isn't also a reactant, and the calculated solids and 100 Pa of O2 can make it up; RPBE's is often many powers of ten above the others', and can give false etching), and the face keeps its structure. In a cycle, residues stay on top and block the face, and a solid that their chemical potentials favour is only noted. The precursor was also run by itself, on the steps that all its cycles on this face share, and once more with its metal's carbides, nitrides, oxides and phosphides free to grow and one atomic layer of the film within reach. Any carbon of its own can also become graphite, with no barrier, in a third such run, and in no other. In those three its own O, and its N except on a nitride, are crowded as its other fragments are. No other solid has a surface of its own, so the model can miss the growth of an oxide that ends a real window. The cycles ended sooner only where they repeated exactly, or were very slow to integrate. Any others are marked as still changing if their deposit varied by over 5% plus 0.005 atoms a nm² in the last 30, unless they swing. A swing's mean can depend on the time steps. The metal and each calculated compound of the film's two elements can grow, with no barrier to nucleation or to mixing, though a bare metal atom reaches a compound only through its pure solid, and one atomic layer of the earlier film can react in each cycle, or in the whole of a reactant's run by itself. Many windows rest on that depth. Bare foreign adatoms that are under 1e-20 a site name no solid, unless the face also holds islands of them, or bare carbon chains.", "crowding": "A fragment's binding weakens as in DFT's layers of it, or of one with the same two or more atoms other than H, and steeply beyond the densest, which a small cell can make too sharp for a large ligand. Any other, and NH3, is raised by the layer's spreading pressure times its van der Waals footprint, and if it's volatile by at most its binding. Any attraction in DFT's layers is left out, unless single atoms gather into islands. A gas with a calculated vapour pressure counts as volatile above 1e-4 Pa, a sharp switch that can itself start or stop the growth. Only this cycle's own layers lend their curves, so another cycle on this face may crowd the same fragment differently. A molecule that may lie on top of the layer takes almost no room, so one that evaporates slowly can pile up past a layer. A metal complex's saddle is raised as its reactants are, and any other by the mean of its two sides. There are no hydrogen bonds between unlike species, so NH3 and H2O are hindered too much. In 5678 of our rev-vdW-DF2 calculations of a fragment or a saddle in a layer of another, made after this rule was chosen, the mean rise was 0.52 eV, and 0.80 eV by this rule, whose mean error was 0.50 eV (77% of the rises' mean size). 40% of those layers were of O, CO, Cl or F, and 75% on pure metals. A full layer can jam, since a step's products need their whole size in it, which can give a false lack of growth. Growth can be very sensitive to those sizes: making one residue 7% smaller cut one cycle's a hundredfold, and giving fragments that differ only in H their own sizes, in place of one, moved some onsets by over 200 K, in several functionals alike. The model also assumes that H crowds only H, that bare metal atoms crowd only each other, that a co-reactant's own O, N, halogen, Si, B, Al or Zn species crowd only each other (but for O beside a halide or oxide precursor), and that all the rest crowd each other. In DFT's layers those groups do crowd each other. The assumption stands in for a real layer's defects and for reactions on top of it, so the groups' amounts can add up to more than a real face holds. One further run has a single group. Where a layer was calculated in two cells, and its lone fragment binds more strongly in the wider one than in the narrower, that gain is left out, as is any smaller repulsion."}, "checks_against_measurements": ["This model missed our pass mark against published processes (70% of each outcome right, and temperatures within 50 K, better than guessing their median and 75% in order). So did an earlier version, whose cases guided its changes. It ran at its own doses, on flat faces, and is fitted to no case, but wasn't built blind to any. Growth counted, self-limited or not, at any temperature that the paper tried, unless one foreign solid stayed favoured. The figures are rev-vdW-DF2's. Its new cases are too few for a pass. Of 6 processes that grew the metal, it grew it in 3, but all of those are just old cases with one more dose. In 6 that grew an oxide or a nitride, it grew no metal, but nothing else either. For 7 precursors, its temperatures of decomposition were a mean 219 K from the published ones (42% of the absolute temperature; +162 K with its sign), or 120 K (23%; +40 K) if their carbon can become graphite, against 85 K for guessing their median. Many of the published ones are only upper bounds, and one is disputed. On the old cases, which are no test of the changes, it grew the metal in 19 of the 24 that did (RPBE in 4, and rev-vdW-DF2 in 2 if every adsorbate crowds every other), and wrongly in 3 of the 11 that didn't. It was off by 78 K (16%; +58 K) in 18 lowest reported temperatures of growth, against 47 K for guessing, and by 267 K (50%; +255 K) in 8 of decomposition, or 126 K (24%; +37 K) with graphite, against 86 K. Temperatures outside 50 to 650 °C count as those ends, and without graphite 9 of the 15 precursors didn't decompose below 650 °C. Most of the processes that grew the metal burn the ligands of Ru, Rh or Ir, and none confirms the model's growth from a chloride, or of a silicide or an aluminide.", "The model also missed our pass mark on published processes for Co, Cu, Ni, Pt, W and four nitrides, with no silicide or aluminide among them. They were listed beforehand, but the model was then changed after runs on closely related cycles, and a few weren't calculated. In rev-vdW-DF2 it grew the metal in 13 of 15 that did (7 if every adsorbate crowds every other, and 4 in RPBE), though two of those were only a Cu precursor's own decomposition. The count stayed at 13 until more of nitrogen's steps were added, which made it 14, but that came after these results had been seen, so the gain is no test. It grew the metal in just 2 of 12 more that had been set aside as poorer tests. It grew a conducting nitride in 2 of 10 that did, and only from 450 °C. Of 28 that gave an oxide, another nitride or nothing, it wrongly grew the conductor in 11 (4 with that crowding), and nothing in 14. With O₂ or O₃ as the only co-reactant, all 12 processes of Co, Cu, Ni and W really gave oxides, but it gave the metal in 7. It was off by a mean 122 K (23% of the absolute temperature; +89 K with its sign) in 11 lowest reported temperatures of growth, most of all on the nitrides, against 79 K for guessing their median. In 11 temperatures of decomposition, many only bounds and none on Cu or Ni, it was off by 264 K (51%; +264 K), or 135 K (26%; +84 K) with graphite, against 66 K. Those figures count as 650 °C the 2 that didn't grow below that, and the 7 that didn't decompose (1 with graphite).", "Against the tabulated enthalpies of 26 whole reactions of 12 precursors (halides, carbonyls and RuO₄), for each molecule of precursor, the mean absolute error was 1.57 eV (47% of the mean size) in rev-vdW-DF2, 1.59 (47%) in r²SCAN+rVV10, 1.94 (57%) in optB88-vdW and 1.76 (52%) in RPBE. Every one was too far uphill in every method, so the methods' spread doesn't show this error. VASP repeated three of them in all but RPBE, and was a further 0.05 to 0.36 eV uphill (2% to 13% of the error). In rev-vdW-DF2, 93 differences between them of over 0.3 eV (5.1 on average) were 15% off, and 95% had the right sign. So rev-vdW-DF2 missed our pass mark (0.5 eV and 15%). For 3 that burn two precursors' ligands, the mean absolute error was 5.53 eV (8.9% of the mean size) in rev-vdW-DF2, 4.46 (7.1%) in r²SCAN+rVV10, 5.67 (9.1%) in optB88-vdW and 4.88 (7.8%) in RPBE. So rev-vdW-DF2 missed our pass mark (the same).", "Against 15 barriers of small molecules on Ru, Rh, Ir and NiAl, derived from measurements (three are those of functionals that match molecular beams, one of them RPBE), the mean absolute error was 0.41 eV (46% of the mean size) in rev-vdW-DF2, 0.50 (55%) in r²SCAN+rVV10, 0.35 (39%) in optB88-vdW and 0.16 (18%) in RPBE. On average rev-vdW-DF2 put the 7 from the gas 0.56 eV (77%) too low, the 5 splittings on the surface 0.29 eV (31%) too low and the 3 recombinations 0.28 eV (22%) too high. In rev-vdW-DF2, 29 differences between them of over 0.2 eV (0.87 on average) were 58% off, and 86% had the right sign. So rev-vdW-DF2 missed our pass mark (0.2 eV and 25%, with differences under 50% off and 85% right in sign). RPBE met it. Trends between faces are barely tested. No measured case had a halogen, a precursor or a large ligand, or was on Mo or a silicide.", "Against 9 binding energies of H, O and small molecules on Ru, Rh and Ir, derived from measurements, the mean absolute error was 0.33 eV (29% of the mean size) in rev-vdW-DF2, 0.49 (43%) in r²SCAN+rVV10, 0.33 (29%) in optB88-vdW and 0.29 (25%) in RPBE. In rev-vdW-DF2, all of them were too strong. RPBE's error is mostly that of NH₃ and two alkanes, which it binds too weakly or not at all. In rev-vdW-DF2, 7 differences between them of over 0.2 eV (0.61 on average) were 25% off, and 100% had the right sign. So rev-vdW-DF2 missed our pass mark (0.2 eV and 25%, with differences under 50% off and 85% right in sign). Trends between faces are barely tested. No measured case had a halogen, a precursor or a large ligand, or was on Mo or a compound."], "this_network": {"fragments": 93, "steps": {"with a saddle": 138, "with no saddle on their lowest proposed path": 8, "with an estimated top": 3, "dropped, since a fragment of theirs falls apart by itself": 1}, "layers": 14}, "how_steps_are_given": "Each functional's list is the reaction energy and the barrier (electronic, in eV), and log10 of the rate constant per second at 200, 300 and 400 °C. All are for the bare face, and count from reactants that lie apart, so crowding changes them. A rate is the constant times each reactant's coverage, and a landing's is for one site at its dose's pressure. The bonds and the prefactor are rev-vdW-DF2's, and the prefactor goes with the electronic barrier at 300 °C. The lists of fastest steps rank only scissions, chosen transfers and desorption, and not additions or most other reverse steps, which may be faster.", "cycle": {"simulation": "rev-vdW-DF2's at 400 °C", "outcome": "the cycles deposit an excess of the co-reactant's metal, with solid C favoured; the co-reactant by itself, from the clean face, goes on depositing its own metal", "route": "A closed route for one unit of film, which doesn't run at any useful rate. It's pieced together from the commonest steps in any of that simulation's cycles, with a preference for taking up a co-reactant and for ordinary by-products. On balance this route takes up no H2. It builds more of a large ligand than it takes up, by running that ligand's breakdown backwards. That is unlikely to be real, as the listed steps can make few other large molecules.", "net": {"reaction": "Zr(CH3O)(MeCp)2(CH3)(g) + 3 Al(CH3)3(g) → ZrAl3(s) + 11/3 cyclo[C(CH2)CHCHCHCH](g) + CO(g) + 25/2 H2(g)", "electronic energy, and free energy at 200, 300 and 400 °C with each gas at 1 bar, in eV": {"rev-vdW-DF2": [12.31, 3.28, 1.87, 0.44], "r²SCAN+rVV10": [14.1, 5.08, 3.67, 2.24], "optB88-vdW": [12.75, 3.72, 2.31, 0.88], "RPBE": [11.86, 2.84, 1.42, -0.01]}, "agreement": "The functionals agree on the sign at 300 °C, where they differ by up to 2.25 eV, or 97% of its mean size."}, "doses": [{"dose": "Zr(CH3O)(MeCp)2(CH3)", "sum": "Zr(CH3O)(MeCp)2(CH3)(g) + 11/3 Al* → ZrAl3(s) + 2/3 Al(CH3)3(g) + 2 cyclo[C(CH2)CHCHCHCH](g) + H2(g) + O*", "steps": [{"step": "Zr(CH3O)(MeCp)2(CH3)(g) → Zr(CH3O)(MeCp)2(CH3)*", "rev-vdW-DF2": [-1.31, 0.0, 3.7, 3.6, 3.6], "r²SCAN+rVV10": [-1.42, 0.0, 3.7, 3.6, 3.6], "optB88-vdW": [-1.47, 0.0, 3.7, 3.6, 3.6], "RPBE": [0.22, 0.22, -6.5, -5.9, -5.4]}, {"step": "Zr(CH3O)(MeCp)2(CH3)* → Zr(CH3O)(MeCp)2* + CH3*", "rev-vdW-DF2": [-0.73, 0.44, 8.7, 9.4, 10.0], "r²SCAN+rVV10": [-0.66, 0.48, 8.2, 9.0, 9.6], "optB88-vdW": [-0.71, 0.47, 8.3, 9.2, 9.8], "RPBE": [-0.73, 0.58, 7.1, 8.2, 8.9], "bonds_at_the_saddle": "Zr–C 3.28 Å", "log10_prefactor": 13.3}, {"step": "Zr(CH3O)(MeCp)2* → Zr(CH3O)(MeCp)* + (MeCp)*", "note": "Its lowest proposed path had no saddle. Any further barrier is the height of a pose on that path over the lowest one.", "rev-vdW-DF2": [-0.26, 0.59, 8.0, 9.1, 9.9], "r²SCAN+rVV10": [-0.3, 0.57, 8.2, 9.3, 10.1], "optB88-vdW": [-0.16, 0.71, 6.7, 8.1, 9.0], "RPBE": [-0.29, 0.88, 4.9, 6.5, 7.7], "log10_prefactor": 14.3}, {"step": "Zr(CH3O)(MeCp)* → Zr(MeCp)* + CH3O*", "rev-vdW-DF2": [-0.09, 0.82, 4.3, 5.8, 6.9], "r²SCAN+rVV10": [-0.08, 0.93, 3.1, 4.8, 6.0], "optB88-vdW": [-0.08, 0.83, 4.2, 5.7, 6.8], "RPBE": [-0.27, 0.74, 5.1, 6.5, 7.5], "bonds_at_the_saddle": "Zr–O 3.01 Å", "log10_prefactor": 13.0}, {"step": "Zr(MeCp)* → Zr(cyclo[C(CH2)CHCHCHCH])* + H*", "rev-vdW-DF2": [0.27, 0.93, 3.8, 5.2, 6.3], "r²SCAN+rVV10": [0.26, 1.0, 3.0, 4.6, 5.7], "optB88-vdW": [0.31, 1.0, 3.0, 4.6, 5.8], "RPBE": [0.44, 1.11, 1.8, 3.7, 4.9], "bonds_at_the_saddle": "C–H 1.66 Å", "log10_prefactor": 13.4}, {"step": "Zr(cyclo[C(CH2)CHCHCHCH])* → Zr* + cyclo[C(CH2)CHCHCHCH]*", "rev-vdW-DF2": [1.98, 2.56, -13.9, -9.3, -6.0], "r²SCAN+rVV10": [2.1, 2.77, -16.2, -11.2, -7.6], "optB88-vdW": [1.94, 2.48, -13.1, -8.6, -5.4], "RPBE": [2.01, 2.68, -15.2, -10.3, -6.9], "bonds_at_the_saddle": "Zr–C 3.39 Å", "log10_prefactor": 13.2}, {"step": "(MeCp)* → cyclo[C(CH2)CHCHCHCH]* + H*", "rev-vdW-DF2": [0.3, 1.28, 0.4, 2.4, 3.9], "r²SCAN+rVV10": [0.33, 1.39, -0.8, 1.5, 3.1], "optB88-vdW": [0.32, 1.3, 0.2, 2.3, 3.7], "RPBE": [0.45, 1.47, -1.6, 0.8, 2.5], "bonds_at_the_saddle": "C–H 1.76 Å", "log10_prefactor": 13.7}, {"step": "cyclo[C(CH2)CHCHCHCH]* → cyclo[C(CH2)CHCHCHCH](g)", "times": "2", "rev-vdW-DF2": [1.98, 1.98, -3.5, 0.1, 2.5], "r²SCAN+rVV10": [2.1, 2.1, -4.8, -1.0, 1.6], "optB88-vdW": [1.96, 1.96, -3.3, 0.2, 2.7], "RPBE": [0.99, 0.99, 7.0, 8.7, 9.9], "log10_prefactor": 17.4}, {"step": "CH3O* → CH3* + O*", "rev-vdW-DF2": [-0.94, 1.37, 0.2, 2.6, 4.4], "r²SCAN+rVV10": [-0.96, 1.4, 0.0, 2.4, 4.2], "optB88-vdW": [-1.06, 1.27, 1.3, 3.5, 5.1], "RPBE": [-0.88, 1.46, -0.7, 1.9, 3.7], "bonds_at_the_saddle": "C–O 2.11 Å", "log10_prefactor": 14.7}, {"step": "Al* + CH3* → Al(CH3)*", "times": "2/3", "rev-vdW-DF2": [-0.13, 0.67, 5.2, 6.4, 7.3], "r²SCAN+rVV10": [-0.23, 0.67, 5.3, 6.5, 7.3], "optB88-vdW": [-0.11, 0.71, 4.8, 6.1, 7.0], "RPBE": [-0.17, 0.74, 4.5, 5.9, 6.8], "bonds_at_the_saddle": "Al–C 2.36 Å", "log10_prefactor": 12.3}, {"step": "Al(CH3)* + CH3* → Al(CH3)2*", "times": "2/3", "rev-vdW-DF2": [0.11, 0.12, 10.7, 10.9, 11.0], "r²SCAN+rVV10": [0.11, 0.15, 10.3, 10.5, 10.7], "optB88-vdW": [0.12, 0.12, 10.6, 10.8, 11.0], "RPBE": [0.23, 0.23, 9.4, 9.8, 10.1], "bonds_at_the_saddle": "Al–C 2.52 Å", "log10_prefactor": 11.9}, {"step": "Al(CH3)2* + CH3* → Al(CH3)3*, with no saddle by assumption", "times": "2/3", "note": "Many starts of Al(CH3)3* fell apart as they relaxed on the learned potential PET-MAD, so the simulation lets it split and rejoin with no saddle, beside any path that has one. DFT didn't test that.", "reaction_energy_eV": {"rev-vdW-DF2": -0.03, "r²SCAN+rVV10": -0.13, "optB88-vdW": -0.02, "RPBE": 0.11}}, {"step": "Al(CH3)3* → Al(CH3)3(g)", "times": "2/3", "rev-vdW-DF2": [1.23, 1.23, 5.9, 8.0, 9.4], "r²SCAN+rVV10": [1.44, 1.44, 3.6, 6.1, 7.8], "optB88-vdW": [1.17, 1.17, 6.4, 8.4, 9.8], "RPBE": [0.35, 0.35, 13.0, 13.1, 13.1], "log10_prefactor": 18.8}, {"step": "2 H* → H2*", "note": "Its top is the highest of several saddles.", "rev-vdW-DF2": [0.5, 1.0, 2.9, 4.7, 6.0], "r²SCAN+rVV10": [0.6, 1.1, 1.8, 3.8, 5.2], "optB88-vdW": [0.48, 1.07, 2.1, 4.1, 5.5], "RPBE": [0.38, 1.03, 2.6, 4.5, 5.8], "bonds_at_the_saddle": "H–H 1.08 Å", "log10_prefactor": 13.5}, {"step": "H2* → H2(g)", "rev-vdW-DF2": [0.06, 0.06, 11.4, 11.4, 11.3], "r²SCAN+rVV10": [0.05, 0.05, 11.5, 11.4, 11.4], "optB88-vdW": [0.07, 0.07, 11.3, 11.3, 11.2], "RPBE": [-0.01, 0.0, 12.1, 11.9, 11.8], "log10_prefactor": 11.9}, {"step": "Zr* → Zr(s)", "reaction_energy_eV": {"rev-vdW-DF2": -0.55, "r²SCAN+rVV10": -0.43, "optB88-vdW": -0.56, "RPBE": -0.34}}, {"step": "2/3 Zr(s) + Al* → 1/3 Zr2Al3(s)", "times": "3/2", "reaction_energy_eV": {"rev-vdW-DF2": -0.89, "r²SCAN+rVV10": -1.02, "optB88-vdW": -0.87, "RPBE": -0.86}}, {"step": "Zr2Al3(s) + Al* → 2 ZrAl2(s)", "times": "1/2", "reaction_energy_eV": {"rev-vdW-DF2": -0.63, "r²SCAN+rVV10": -0.85, "optB88-vdW": -0.58, "RPBE": -0.62}}, {"step": "ZrAl2(s) + Al* → ZrAl3(s)", "reaction_energy_eV": {"rev-vdW-DF2": -0.38, "r²SCAN+rVV10": -0.33, "optB88-vdW": -0.37, "RPBE": -0.32}}]}, {"dose": "Al(CH3)3", "sum": "11/3 Al(CH3)3(g) + O* → 11/3 Al* + 5/3 cyclo[C(CH)CCCHCH]* + CO(g) + 14 H2(g)", "steps": [{"step": "Al(CH3)3(g) → Al(CH3)3*", "times": "11/3", "rev-vdW-DF2": [-1.23, 0.0, 5.0, 4.9, 4.9], "r²SCAN+rVV10": [-1.44, 0.0, 5.0, 4.9, 4.9], "optB88-vdW": [-1.17, 0.0, 5.0, 4.9, 4.9], "RPBE": [-0.35, 0.0, 2.8, 2.4, 2.1]}, {"step": "Al(CH3)3* → Al(CH3)2* + CH3*, with no saddle by assumption", "times": "11/3", "note": "Many starts of Al(CH3)3* fell apart as they relaxed on the learned potential PET-MAD, so the simulation lets it split and rejoin with no saddle, beside any path that has one. DFT didn't test that.", "reaction_energy_eV": {"rev-vdW-DF2": 0.03, "r²SCAN+rVV10": 0.13, "optB88-vdW": 0.02, "RPBE": -0.11}}, {"step": "Al(CH3)2* → Al(CH3)* + CH3*", "times": "11/3", "rev-vdW-DF2": [-0.11, 0.01, 12.6, 12.7, 12.7], "r²SCAN+rVV10": [-0.11, 0.04, 12.3, 12.4, 12.4], "optB88-vdW": [-0.12, 0.0, 12.7, 12.7, 12.7], "RPBE": [-0.23, 0.0, 12.7, 12.7, 12.7], "bonds_at_the_saddle": "Al–C 2.52 Å", "log10_prefactor": 12.7}, {"step": "Al(CH3)* → Al* + CH3*", "times": "11/3", "rev-vdW-DF2": [0.13, 0.81, 3.8, 5.2, 6.2], "r²SCAN+rVV10": [0.23, 0.9, 2.8, 4.4, 5.5], "optB88-vdW": [0.11, 0.82, 3.6, 5.1, 6.1], "RPBE": [0.17, 0.91, 2.7, 4.3, 5.5], "bonds_at_the_saddle": "Al–C 2.36 Å", "log10_prefactor": 12.3}, {"step": "CH3* → CH2* + H*", "times": "11", "rev-vdW-DF2": [-0.19, 1.27, -0.1, 2.0, 3.5], "r²SCAN+rVV10": [-0.21, 1.28, -0.2, 1.9, 3.4], "optB88-vdW": [-0.19, 1.35, -0.9, 1.3, 2.9], "RPBE": [-0.04, 1.44, -1.8, 0.6, 2.3], "bonds_at_the_saddle": "C–H 1.62 Å", "log10_prefactor": 13.2}, {"step": "CH2* → CH* + H*", "times": "11", "rev-vdW-DF2": [0.4, 1.18, 2.0, 3.9, 5.3], "r²SCAN+rVV10": [0.32, 1.28, 0.9, 3.1, 4.6], "optB88-vdW": [0.4, 1.22, 1.6, 3.6, 5.0], "RPBE": [0.58, 1.36, 0.1, 2.4, 4.0], "bonds_at_the_saddle": "C–H 1.75 Å", "log10_prefactor": 14.3}, {"step": "CH* → C* + H*", "rev-vdW-DF2": [0.66, 1.62, -3.1, -0.2, 1.7], "r²SCAN+rVV10": [0.78, 1.88, -5.8, -2.5, -0.2], "optB88-vdW": [0.62, 1.62, -3.0, -0.2, 1.8], "RPBE": [0.76, 1.75, -4.4, -1.4, 0.8], "bonds_at_the_saddle": "C–H 1.59 Å", "log10_prefactor": 14.0}, {"step": "2 CH* → C2H2*", "times": "10/3", "rev-vdW-DF2": [-0.13, 0.97, 2.0, 3.8, 5.0], "r²SCAN+rVV10": [-0.02, 1.27, -1.2, 1.1, 2.8], "optB88-vdW": [-0.02, 1.03, 1.3, 3.3, 4.6], "RPBE": [-0.18, 0.96, 2.1, 3.9, 5.1], "bonds_at_the_saddle": "C–C 2.19 Å", "log10_prefactor": 12.3}, {"step": "C2H2* → CHC* + H*", "times": "10/3", "rev-vdW-DF2": [0.8, 1.63, -2.1, 0.7, 2.7], "r²SCAN+rVV10": [0.99, 1.89, -4.8, -1.6, 0.7], "optB88-vdW": [0.78, 1.61, -1.8, 0.9, 2.8], "RPBE": [0.84, 1.67, -2.4, 0.4, 2.4], "bonds_at_the_saddle": "C–H 1.92 Å", "log10_prefactor": 15.1}, {"step": "CHC* → C2* + H*", "times": "5/3", "rev-vdW-DF2": [0.36, 0.9, 5.0, 6.5, 7.5], "r²SCAN+rVV10": [0.37, 0.98, 4.1, 5.8, 6.9], "optB88-vdW": [0.32, 0.86, 5.4, 6.8, 7.8], "RPBE": [0.36, 0.92, 4.8, 6.3, 7.4], "bonds_at_the_saddle": "C–H 1.86 Å", "log10_prefactor": 14.4}, {"step": "CHC* + CH* → CHCHC*", "times": "5/3", "rev-vdW-DF2": [-0.54, 0.82, 3.9, 5.4, 6.5], "r²SCAN+rVV10": [-0.48, 0.86, 3.4, 5.1, 6.2], "optB88-vdW": [-0.48, 0.84, 3.6, 5.2, 6.3], "RPBE": [-0.64, 0.81, 3.9, 5.5, 6.5], "bonds_at_the_saddle": "C–C 2.09 Å", "log10_prefactor": 12.6}, {"step": "CHCHC* + C2* → CCHCHCC*", "times": "5/3", "rev-vdW-DF2": [-0.45, 1.0, 1.9, 3.8, 5.1], "r²SCAN+rVV10": [-0.57, 1.06, 1.3, 3.3, 4.7], "optB88-vdW": [-0.47, 1.03, 1.6, 3.5, 4.9], "RPBE": [-0.48, 1.1, 0.9, 2.9, 4.4], "bonds_at_the_saddle": "C–C 2.10 Å", "log10_prefactor": 12.6}, {"step": "CCHCHCC* + CH* → CHCCHCHCC*", "times": "5/3", "rev-vdW-DF2": [-0.16, 0.93, 2.5, 4.2, 5.4], "r²SCAN+rVV10": [0.11, 1.24, -0.8, 1.4, 3.0], "optB88-vdW": [0.01, 1.03, 1.4, 3.3, 4.6], "RPBE": [-0.15, 0.93, 2.4, 4.1, 5.3], "bonds_at_the_saddle": "C–C 2.32 Å", "log10_prefactor": 12.3}, {"step": "CHCCHCHCC* → cyclo[C(CH)CCCHCH]*", "times": "5/3", "rev-vdW-DF2": [-0.69, 0.93, 2.9, 4.7, 5.9], "r²SCAN+rVV10": [-0.75, 0.95, 2.7, 4.5, 5.8], "optB88-vdW": [-0.69, 0.9, 3.2, 4.9, 6.1], "RPBE": [-0.76, 0.81, 4.2, 5.7, 6.8], "bonds_at_the_saddle": "C–C 2.22 Å", "log10_prefactor": 12.8}, {"step": "C* + O* → CO*", "note": "Its lowest proposed path had no saddle. Any further barrier is the height of a pose on that path over the lowest one.", "rev-vdW-DF2": [1.55, 1.91, -7.2, -3.6, -1.0], "r²SCAN+rVV10": [1.75, 2.09, -9.1, -5.2, -2.4], "optB88-vdW": [1.76, 2.06, -8.8, -4.9, -2.1], "RPBE": [1.1, 1.78, -5.8, -2.4, 0.0], "log10_prefactor": 13.2}, {"step": "CO* → CO(g)", "rev-vdW-DF2": [1.08, 1.08, 4.8, 6.6, 7.9], "r²SCAN+rVV10": [1.06, 1.06, 5.0, 6.8, 8.1], "optB88-vdW": [1.03, 1.03, 5.3, 7.0, 8.3], "RPBE": [0.66, 0.66, 9.3, 10.3, 11.1], "log10_prefactor": 16.1}, {"step": "2 H* → H2*", "times": "14", "values": "as above"}, {"step": "H2* → H2(g)", "times": "14", "values": "as above"}]}, {"dose": "H2", "sum": "5/3 cyclo[C(CH)CCCHCH]* + 5/2 H2(g) → 5/3 cyclo[C(CH2)CHCHCHCH](g)", "steps": [{"step": "H2(g) → H2*", "times": "5/2", "rev-vdW-DF2": [-0.06, 0.0, 5.8, 5.7, 5.7], "r²SCAN+rVV10": [-0.05, 0.0, 5.8, 5.7, 5.7], "optB88-vdW": [-0.07, 0.0, 5.8, 5.7, 5.7], "RPBE": [0.01, 0.01, 5.8, 5.7, 5.7]}, {"step": "H2* → 2 H*", "times": "5/2", "note": "Its top is the highest of several saddles.", "rev-vdW-DF2": [-0.5, 0.49, 5.4, 6.1, 6.6], "r²SCAN+rVV10": [-0.6, 0.51, 5.2, 6.0, 6.5], "optB88-vdW": [-0.48, 0.59, 4.4, 5.3, 5.9], "RPBE": [-0.38, 0.65, 3.7, 4.7, 5.4], "bonds_at_the_saddle": "H–H 1.08 Å", "log10_prefactor": 10.4}, {"step": "cyclo[C(CH)CCCHCH]* + H* → cyclo[C(CH2)CCCHCH]*", "times": "5/3", "rev-vdW-DF2": [-0.18, 1.16, 1.0, 3.2, 4.7], "r²SCAN+rVV10": [-0.19, 1.21, 0.5, 2.7, 4.3], "optB88-vdW": [-0.21, 1.23, 0.3, 2.6, 4.2], "RPBE": [-0.34, 1.24, 0.2, 2.5, 4.1], "bonds_at_the_saddle": "C–H 1.52 Å", "log10_prefactor": 13.4}, {"step": "cyclo[C(CH2)CCCHCH]* + H* → cyclo[C(CH2)CCHCHCH]*", "times": "5/3", "rev-vdW-DF2": [0.23, 1.43, -1.7, 0.9, 2.8], "r²SCAN+rVV10": [0.24, 1.49, -2.4, 0.3, 2.3], "optB88-vdW": [0.2, 1.49, -2.3, 0.4, 2.3], "RPBE": [0.11, 1.45, -2.0, 0.7, 2.6], "bonds_at_the_saddle": "C–H 1.71 Å", "log10_prefactor": 13.5}, {"step": "cyclo[C(CH2)CCHCHCH]* + H* → cyclo[C(CH2)CHCHCHCH]*", "times": "5/3", "rev-vdW-DF2": [-0.35, 0.92, 3.8, 5.5, 6.7], "r²SCAN+rVV10": [-0.38, 0.9, 4.0, 5.6, 6.8], "optB88-vdW": [-0.3, 1.05, 2.5, 4.4, 5.7], "RPBE": [-0.57, 0.87, 4.4, 6.0, 7.1], "bonds_at_the_saddle": "C–H 1.76 Å", "log10_prefactor": 13.6}, {"step": "cyclo[C(CH2)CHCHCHCH]* → cyclo[C(CH2)CHCHCHCH](g)", "times": "5/3", "values": "as above"}]}]}, "competing_reactions": {"fastest_steps_of_each_reactant_and_ligand": {"Zr(CH3O)(MeCp)2(CH3)*": [{"step": "Zr(CH3O)(MeCp)2(CH3)* → Zr(CH3O)(MeCp)2* + CH3*", "values": "as above"}, {"step": "Zr(CH3O)(MeCp)2(CH3)* → Zr(CH3O)(MeCp)2(CH3)(g)", "rev-vdW-DF2": [1.31, 1.31, 7.0, 9.2, 10.7], "r²SCAN+rVV10": [1.42, 1.42, 5.7, 8.2, 9.9], "optB88-vdW": [1.47, 1.47, 5.2, 7.8, 9.5], "RPBE": [-0.22, 0.0, 13.0, 13.1, 13.1], "log10_prefactor": 20.7}, {"step": "Zr(CH3O)(MeCp)2(CH3)* → Zr(CH3O)(MeCp)2(CH2)* + H*", "rev-vdW-DF2": [-0.68, 0.66, 7.1, 8.0, 8.7], "r²SCAN+rVV10": [-0.76, 0.71, 6.5, 7.6, 8.3], "optB88-vdW": [-0.64, 0.72, 6.3, 7.4, 8.2], "RPBE": [-0.36, 0.89, 4.6, 6.0, 7.0], "bonds_at_the_saddle": "C–H 1.53 Å", "log10_prefactor": 13.8}], "Al(CH3)3*": [{"step": "Al(CH3)3* → Al(CH3)2* + CH3*", "note": "In DFT further bonds parted beyond its top.", "rev-vdW-DF2": [0.03, 0.03, 12.6, 12.6, 12.7], "r²SCAN+rVV10": [0.13, 0.13, 12.4, 12.4, 12.5], "optB88-vdW": [0.02, 0.02, 12.6, 12.6, 12.7], "RPBE": [-0.11, 0.01, 12.7, 12.7, 12.7], "bonds_at_the_saddle": "Al–C 2.56 Å", "log10_prefactor": 12.9}, {"step": "Al(CH3)3* → Al(CH3)3(g)", "values": "as above"}], "H2*": [{"step": "H2* → H2(g)", "values": "as above"}, {"step": "H2* → 2 H*", "values": "as above"}], "CH3*": [{"step": "CH3* → CH2* + H*", "values": "as above"}, {"step": "CH3* → CH3(g)", "rev-vdW-DF2": [2.19, 2.19, -6.6, -2.8, -0.2], "r²SCAN+rVV10": [2.03, 2.03, -5.0, -1.5, 1.0], "optB88-vdW": [2.19, 2.19, -6.7, -2.8, -0.2], "RPBE": [1.84, 1.84, -3.0, 0.2, 2.4], "log10_prefactor": 16.4}], "(MeCp)*": [{"step": "(MeCp)* → cyclo[C(CH3)CHCCHCH]* + H*", "rev-vdW-DF2": [0.31, 1.25, 1.3, 3.3, 4.7], "r²SCAN+rVV10": [0.33, 1.31, 0.6, 2.7, 4.2], "optB88-vdW": [0.29, 1.35, 0.2, 2.4, 4.0], "RPBE": [0.29, 1.37, 0.0, 2.2, 3.8], "bonds_at_the_saddle": "C–H 1.68 Å", "log10_prefactor": 14.3}, {"step": "(MeCp)* → cyclo[C(CH2)CHCHCHCH]* + H*", "values": "as above"}], "CH3O*": [{"step": "CH3O* → CH3* + O*", "values": "as above"}, {"step": "CH3O* → HCHO* + H*", "rev-vdW-DF2": [0.87, 1.99, -6.6, -3.3, -0.9], "r²SCAN+rVV10": [0.98, 2.09, -7.7, -4.2, -1.7], "optB88-vdW": [0.82, 2.03, -7.1, -3.7, -1.2], "RPBE": [0.85, 2.1, -7.8, -4.3, -1.8], "bonds_at_the_saddle": "C–H 1.74 Å", "log10_prefactor": 14.2}]}, "the_precursor_alone": {"about": "One dose and purge of the precursor on the clean face at 400 °C, in rev-vdW-DF2's simulation.", "gases_given_off_less_taken_up_per_nm2": {"H2(g)": 5.3, "Zr(CH3O)(MeCp)2(CH3)(g)": -1.0, "cyclo[C(CH2)CHCHCHCH](g)": 0.027, "CH4(g)": 0.018, "Al(MeCp)(g)": 0.0056}, "left_on_each_nm2": {"O*": 1.0, "Zr(cyclo[C(CH2)CHCHCHCH])*": 1.0, "cyclo[C(CH)CCCHCH]*": 0.92, "C*": 0.45, "cyclo[CCCCHCH]*": 0.33, "Al*": 0.2}, "one_of_its_routes": "Zr(CH3O)(MeCp)2(CH3)(g) → Zr(cyclo[C(CH2)CHCHCHCH])* + cyclo[C(CH)CCCHCH]* + 2/5 cyclo[CCCCHCH]* + 51/10 H2(g) + O*", "steps": [{"step": "Zr(CH3O)(MeCp)2(CH3)(g) → Zr(CH3O)(MeCp)2(CH3)*", "values": "as above"}, {"step": "Zr(CH3O)(MeCp)2(CH3)* → Zr(CH3O)(MeCp)2* + CH3*", "values": "as above"}, {"step": "Zr(CH3O)(MeCp)2* → Zr(CH3O)(MeCp)* + (MeCp)*", "values": "as above"}, {"step": "Zr(CH3O)(MeCp)* → Zr(MeCp)* + CH3O*", "values": "as above"}, {"step": "Zr(MeCp)* → Zr(cyclo[C(CH2)CHCHCHCH])* + H*", "values": "as above"}, {"step": "(MeCp)* → cyclo[C(CH3)CHCCHCH]* + H*", "values": "as above"}, {"step": "cyclo[C(CH3)CHCCHCH]* → cyclo[C(CH2)CHCCHCH]* + H*", "rev-vdW-DF2": [0.25, 1.15, 1.3, 3.1, 4.5], "r²SCAN+rVV10": [0.27, 1.26, 0.1, 2.2, 3.7], "optB88-vdW": [0.3, 1.11, 1.7, 3.5, 4.8], "RPBE": [0.7, 1.28, -0.1, 2.0, 3.5], "bonds_at_the_saddle": "C–H 2.04 Å", "log10_prefactor": 13.3}, {"step": "cyclo[C(CH2)CHCCHCH]* → cyclo[C(CH2)CCCHCH]* + H*", "rev-vdW-DF2": [-0.14, 0.82, 5.6, 6.9, 7.8], "r²SCAN+rVV10": [-0.13, 0.88, 4.9, 6.3, 7.4], "optB88-vdW": [-0.17, 0.82, 5.5, 6.8, 7.8], "RPBE": [-0.08, 0.9, 4.7, 6.1, 7.2], "bonds_at_the_saddle": "C–H 1.73 Å", "log10_prefactor": 14.1}, {"step": "cyclo[C(CH2)CCCHCH]* → cyclo[C(CH)CCCHCH]* + H*", "rev-vdW-DF2": [0.18, 1.34, 0.5, 2.7, 4.3], "r²SCAN+rVV10": [0.19, 1.4, -0.1, 2.2, 3.9], "optB88-vdW": [0.21, 1.44, -0.5, 1.9, 3.6], "RPBE": [0.34, 1.58, -2.0, 0.7, 2.5], "bonds_at_the_saddle": "C–H 1.52 Å", "log10_prefactor": 14.5}, {"step": "CH3O* → CH3* + O*", "values": "as above"}, {"step": "CH3* → CH2* + H*", "times": "2", "values": "as above"}, {"step": "CH2* → CH* + H*", "times": "2", "values": "as above"}, {"step": "2 CH* → C2H2*", "times": "4/5", "values": "as above"}, {"step": "C2H2* → CHC* + H*", "times": "4/5", "values": "as above"}, {"step": "CHC* → C2* + H*", "times": "2/5", "values": "as above"}, {"step": "CHC* + CH* → CHCHC*", "times": "2/5", "values": "as above"}, {"step": "CHCHC* + C2* → CCHCHCC*", "times": "2/5", "values": "as above"}, {"step": "CCHCHCC* → cyclo[CCCCHCH]*", "times": "2/5", "rev-vdW-DF2": [-0.28, 0.64, 5.7, 6.8, 7.6], "r²SCAN+rVV10": [-0.16, 0.81, 3.8, 5.3, 6.4], "optB88-vdW": [-0.21, 0.66, 5.5, 6.6, 7.5], "RPBE": [-0.3, 0.59, 6.1, 7.2, 8.0], "bonds_at_the_saddle": "C–C 2.38 Å", "log10_prefactor": 12.4}, {"step": "2 H* → H2*", "times": "51/10", "values": "as above"}, {"step": "H2* → H2(g)", "times": "51/10", "values": "as above"}]}, "by_thermodynamics": {"about": "Each reactant's most favourable overall reaction by itself or with the film, whatever its rate, among the calculated solids and this network's gases, by rev-vdW-DF2's free energy at 300 °C.", "Zr(CH3O)(MeCp)2(CH3)": {"reaction": "54/13 ZrAl3(s) + Zr(CH3O)(MeCp)2(CH3)(g) → 1/3 Al2O3(s) + 2.949 Al4C3(s) + 67/13 ZrC(s) + 10 H2(g)", "electronic energy, and free energy at 200, 300 and 400 °C with each gas at 1 bar, in eV": {"rev-vdW-DF2": [-5.54, -12.14, -13.01, -13.91], "r²SCAN+rVV10": [-6.08, -12.68, -13.55, -14.45], "optB88-vdW": [-7.47, -14.07, -14.94, -15.84], "RPBE": [-0.17, -6.77, -7.64, -8.54]}, "agreement": "The functionals agree on the sign at 300 °C, where they differ by up to 7.30 eV, or 59% of its mean size."}, "Al(CH3)3": {"reaction": "9/13 ZrAl3(s) + Al(CH3)3(g) → 10/13 Al4C3(s) + 9/13 ZrC(s) + 9/2 H2(g)", "electronic energy, and free energy at 200, 300 and 400 °C with each gas at 1 bar, in eV": {"rev-vdW-DF2": [0.05, -2.14, -2.42, -2.72], "r²SCAN+rVV10": [0.12, -2.06, -2.35, -2.65], "optB88-vdW": [-0.24, -2.43, -2.71, -3.01], "RPBE": [1.48, -0.71, -0.99, -1.29]}, "agreement": "The functionals agree on the sign at 300 °C, where they differ by up to 1.72 eV, or 81% of its mean size."}, "H2": "none"}, "decomposition_in_the_gas": {"method": "Single points in Gaussian bases in our DFT code, on PBE0-D3(BJ) structures, for the single steps that a search with the learned potential OrbMol-v2 found likeliest. Saddles have transition-state theory's rates, and bonds that break without one a ceiling, from rejoining at every collision. The rates are for 10 Pa of the vapour in 100 Pa of N2, and are forward ones alone, so less is lost where the products rejoin. Surfaces, chains and routes of several steps aren't counted, and can be far faster. Against 5 measured rates of silanes' and aluminium alkyls' eliminations at high pressure, the rates were off by a mean factor of 18.1 in ωB97M-V, 19.8 in PBE0-D3(BJ) and 86.0 in r²SCAN-D4. As free-energy barriers, in ωB97M-V, 8 differences between them of over 0.2 eV (0.68 on average) were 29% off, and 100% had the right sign. So ωB97M-V missed our pass mark (tenfold, with differences under 50% off and 85% right in sign). No transition metal's rate was checked, nor the slowing at low pressure. These rates aren't in the simulation.", "Zr(CH3O)(MeCp)2(CH3)": {"fastest_at_400_°C": "Zr(CH3O)(MeCp)2(CH3) → Zr(HCHO)(MeCp)2 + CH4", "log10 of the calculated channels' forward rate per second at 200, 300 and 400 °C": {"ωB97M-V": [-4.4, -1.5, 0.6], "PBE0-D3(BJ)": [-2.4, 0.2, 2.0], "r²SCAN-D4": [-1.9, 0.6, 2.4], "ωB97M(2)": [-3.8, -0.9, 1.0]}}, "Al(CH3)3": {"fastest_at_400_°C": "Al(CH3)3 → Al(CH3)2 + CH3", "log10 of a ceiling on the calculated channels' forward rate per second at 200, 300 and 400 °C": {"ωB97M-V": [-21.6, -14.8, -9.9], "PBE0-D3(BJ)": [-18.9, -12.6, -8.1], "r²SCAN-D4": [-17.6, -11.4, -7.1], "ωB97M(2)": [-21.1, -14.3, -9.6], "CCSD(T)": [-20.3, -13.7, -9.0]}}, "H2": {"fastest_at_400_°C": "H2 → 2 H", "log10 of a ceiling on the calculated channels' forward rate per second at 200, 300 and 400 °C": {"ωB97M-V": [-39.8, -31.6, -25.8], "PBE0-D3(BJ)": [-38.0, -30.1, -24.5], "r²SCAN-D4": [-39.4, -31.3, -25.6], "ωB97M(2)": [-39.8, -31.6, -25.8], "CCSD(T)": [-40.2, -31.9, -26.1]}}}}, "simulated_growth": {"about": "Simulated every 25 °C. Growth is the metal's atoms a nm² in the last cycle, and counts from 0.15. It's unlimited, as in chemical vapour deposition, if it's over 30 or if a dose of the precursor by itself still deposits over a quarter as much after 200 to 1,900 s of it, on the shared steps, which lack any traps or routes that this cycle's add. That deposit may then still be changing, by tenfold or more. What one reactant deposits otherwise is named at about that share, and etching is a net loss of the metal. Such rates assume an endless supply of gas. Self-limited growth needn't be saturated, since the cycle may clear the residues that stop a reactant by itself. A window is where growth is self-limited, the metal's share of the deposit is within 9 at.% of the film's, the precursor doesn't go on depositing with its residues, and no foreign solid is named. One is named only if it's favoured at the end of every dose (in unlimited growth, of the precursor's), among the elements and the incomplete set of compounds, nearly all binary, that were calculated. The face also has to hold over one atom a nm² of each of its foreign elements, even if only in whole ligands, so a solid may be favoured within a window too. Of several, the one that gains most for each of its atoms is named, though another may be more stable. All four functionals put every checked deposition from a halide, a carbonyl or RuO4 too far uphill, by about half of its enthalpy's mean size, so a lack of growth, or etching, may be false even where they agree.", "doubt": "The precursor's carbon has no sink in the model's main runs, so any that stays shuts the face, and limits the growth by assumption. A lack of deposition by the precursor alone, or a window's upper end, is therefore no sign that it's stable. In the other limit, if its carbon can also become graphite with no barrier, which may be too easy, the precursor alone still stops up to 650 °C in rev-vdW-DF2. Other residues, or fragments that don't reach bare C, can still shut the face, so that is no sign of stability either.", "rev-vdW-DF2": {"outcomes": {"50 to 275 °C": "no growth of ZrAl3, with solid ZrC favoured", "300 to 325 °C": "no growth of ZrAl3, with solid C favoured", "350 to 375 °C": "no growth of ZrAl3, with solid C favoured; the co-reactant by itself, from the clean face, goes on depositing its own metal", "400 to 525 °C": "the cycles deposit an excess of the co-reactant's metal, with solid C favoured; the co-reactant by itself, from the clean face, goes on depositing its own metal", "550 to 600 °C": "the cycles deposit an excess of the co-reactant's metal, off the film's composition, with solid C favoured; the co-reactant by itself, from the clean face, goes on depositing its own metal", "625 to 650 °C": "the cycles deposit an excess of the co-reactant's metal, off the film's composition; the co-reactant by itself, from the clean face, goes on depositing its own metal"}, "°C": [100, 150, 200, 250, 300, 350, 400], "Zr in a cycle": [0, 0, 0, 0, 0, 0, 0], "Al in a cycle": [-0.0067, -0.014, -0.018, -0.011, 0, 0.06, 1.9], "Zr from the precursor alone, with no sink for its carbon": [0, 0, 0, 0, 0, 0, 0], "Zr from the precursor alone, if its residues can form solids, and its carbon graphite, with no barrier": [0, 0, 0, 0, 0, 0, 0], "atoms from Al(CH3)3 alone, in one dose after a long exposure of the clean face": [0, 0, 0, 0, 0, 0.38, 3.7], "where_the_film_loses_almost_only_Al,_which_can't_last": "100 to 250 °C", "C left in broken ligands by its first dose": [0.99, 6.4, 12, 13, 14, 14, 14], "at_375_°C_where_the_cycles_give_no_growth": {"left_on_each_nm2": {"Al*": 10, "cyclo[CCCCHCH]*": 1.8, "O*": 1.1, "Zr(cyclo[C(CH2)CHCHCHCH])*": 1.1}, "most_limiting_step": "The face is still slowly filling with O, of which the doses remove less than they bring."}}, "r²SCAN+rVV10": {"outcomes": {"50 to 75 °C": "no growth of ZrAl3, with solid Al2O3 favoured", "100 to 200 °C": "no growth of ZrAl3, with solid ZrC favoured", "225 to 250 °C": "no growth of ZrAl3, with solid C favoured", "275 to 300 °C": "no growth of ZrAl3, with solid C favoured; the co-reactant by itself, from the clean face, goes on depositing its own metal", "325 to 450 °C": "the cycles deposit an excess of the co-reactant's metal, with solid C favoured; the co-reactant by itself, from the clean face, goes on depositing its own metal", "475 to 600 °C": "the cycles deposit an excess of the co-reactant's metal, with solid Al2O3 favoured; the co-reactant by itself, from the clean face, goes on depositing its own metal", "625 to 650 °C": "the cycles deposit an excess of the co-reactant's metal, off the film's composition, with solid Al2O3 favoured; the co-reactant by itself, from the clean face, goes on depositing its own metal"}, "°C": [100, 150, 200, 250, 300, 350, 400], "Zr in a cycle": [0, 0, 0, 0, 0, 0, 0], "Al in a cycle": [0, -0.012, 0, 0, 0.69, 8.4, 67], "Zr from the precursor alone, with no sink for its carbon": [0, 0, 0, 0, 0, 0, 0], "Zr from the precursor alone, if its residues can form solids, and its carbon graphite, with no barrier": [0, 0, 0, 0, 0, 0, 0], "atoms from Al(CH3)3 alone, in one dose after a long exposure of the clean face": [0, 0, 0, 0.013, 0.78, 8.7, 66], "still_changing_in_the_last_cycle": "550 to 600 °C", "where_the_film_loses_almost_only_Al,_which_can't_last": "125 to 175 °C", "C left in broken ligands by its first dose": [0.73, 2.3, 9.3, 11, 15, 14, 14], "at_300_°C_where_the_cycles_give_no_growth": {"left_on_each_nm2": {"Al*": 6.2, "O*": 1.3, "Zr(cyclo[C(CH2)CHCHCHCH])*": 1.3, "cyclo[CCCCHCH]*": 1.3}, "most_limiting_step": "The face is still slowly filling with C, of which the doses remove less than they bring."}}, "optB88-vdW": {"outcomes": {"50 to 275 °C": "no growth of ZrAl3, with solid ZrC favoured", "300 to 325 °C": "no growth of ZrAl3, with solid C favoured", "350 to 375 °C": "no growth of ZrAl3, with solid C favoured; the co-reactant by itself, from the clean face, goes on depositing its own metal", "400 to 500 °C": "the cycles deposit an excess of the co-reactant's metal, with solid C favoured; the co-reactant by itself, from the clean face, goes on depositing its own metal", "525 to 550 °C": "the cycles deposit an excess of the co-reactant's metal, with solid Al2O3 favoured; the co-reactant by itself, from the clean face, goes on depositing its own metal", "575 to 625 °C": "the cycles deposit an excess of the co-reactant's metal, off the film's composition, with solid Al2O3 favoured; the co-reactant by itself, from the clean face, goes on depositing its own metal", "650 °C": "the cycles deposit an excess of the co-reactant's metal, off the film's composition; the co-reactant by itself, from the clean face, goes on depositing its own metal"}, "°C": [100, 150, 200, 250, 300, 350, 400], "Zr in a cycle": [0, 0, 0, 0, 0, 0, 0], "Al in a cycle": [-0.019, -0.033, -0.067, -0.015, 0, 0, 2.6], "Zr from the precursor alone, with no sink for its carbon": [0, 0, 0, 0, 0, 0, 0], "Zr from the precursor alone, if its residues can form solids, and its carbon graphite, with no barrier": [0, 0, 0, 0, 0, 0, 0], "atoms from Al(CH3)3 alone, in one dose after a long exposure of the clean face": [0, -0.018, -0.0068, 0.016, 0, 0.28, 2.9], "still_changing_in_the_last_cycle": "150, 225, 375 and 500 to 550 °C", "where_the_film_loses_almost_only_Al,_which_can't_last": "50 to 125, 175 to 200 and 250 °C", "C left in broken ligands by its first dose": [0.38, 2.5, 9.0, 12, 15, 15, 14], "at_375_°C_where_the_cycles_give_no_growth": {"left_on_each_nm2": {"Al*": 13, "O*": 1.6, "Zr(cyclo[C(CH2)CHCHCHCH])*": 1.5, "C*": 1.5}, "most_limiting_step": "The face is still slowly filling with O, of which the doses remove less than they bring."}}, "RPBE": {"outcomes": {"50 to 150 °C": "no growth of ZrAl3", "175 to 275 °C": "no growth of ZrAl3, with solid ZrC favoured", "300 °C": "no growth of ZrAl3, with solid ZrC favoured; the co-reactant by itself, from the clean face, goes on depositing its own metal", "325 °C": "no growth of ZrAl3, with solid C favoured; the co-reactant by itself, from the clean face, goes on depositing its own metal", "350 to 400 °C": "the cycles deposit an excess of the co-reactant's metal, with solid C favoured; the co-reactant by itself, from the clean face, goes on depositing its own metal", "425 to 650 °C": "the cycles deposit an excess of the co-reactant's metal; the co-reactant by itself, from the clean face, goes on depositing its own metal"}, "°C": [100, 150, 200, 250, 300, 350, 400], "Zr in a cycle": [0, 0, 0, 0, 0, 0, 0], "Al in a cycle": [0, -0.023, -0.025, 0, 0, 1.1, 18], "Zr from the precursor alone, with no sink for its carbon": [0, 0, 0, 0, 0, 0, 0], "Zr from the precursor alone, if its residues can form solids, and its carbon graphite, with no barrier": [0, 0, 0, 0, 0, 0, 0], "atoms from Al(CH3)3 alone, in one dose after a long exposure of the clean face": [0, 0, -0.022, 0, 0.27, 3.4, 2.4], "still_changing_in_the_last_cycle": "175 to 225 °C", "where_the_film_loses_almost_only_Al,_which_can't_last": "125 to 150 °C", "C left in broken ligands by its first dose": [0, 0, 0, 0, 0, 0, 0], "at_325_°C_where_the_cycles_give_no_growth": {"left_on_each_nm2": {"Al*": 9.2, "cyclo[C(CH)CCCHCH]*": 0.54}}}, "rev-vdW-DF2, if every adsorbate crowds every other": {"50 to 275 °C": "no growth of ZrAl3, with solid ZrC favoured", "300 to 375 °C": "no growth of ZrAl3, with solid C favoured", "400 to 550 °C": "the cycles deposit an excess of the co-reactant's metal, with solid C favoured; the co-reactant by itself, from the clean face, goes on depositing its own metal", "575 °C": "unlimited growth, off the film's composition, with solid C favoured; the co-reactant by itself, from the clean face, goes on depositing its own metal", "600 to 650 °C": "unlimited growth, off the film's composition, with solid C favoured; the co-reactant by itself, from the clean face, goes on depositing its own metal; the precursor by itself deposits more if its residues can form ZrC"}}, "one_simulated_cycle": {"about": "Cycle 100 of rev-vdW-DF2's simulation at 400 °C, on each nm². Only the largest amounts are given.", "doses": [{"dose": "Zr(CH3O)(MeCp)2(CH3)", "gases_given_off_less_taken_up": {"H2(g)": 0.065}, "left_after_its_purge": {"Al*": 10, "O*": 1.3, "Zr(cyclo[C(CH2)CHCHCHCH])*": 1.3, "cyclo[CCCCHCH]*": 0.93, "cyclo[C(CH)CCCHCH]*": 0.53, "C*": 0.41}, "change_in_solids": {}}, {"dose": "Al(CH3)3", "gases_given_off_less_taken_up": {"Al(CH3)3(g)": -11, "CH3(g)": 11, "AlH(CH3)2(g)": 9.2, "C2H2(g)": 0.5, "H2(g)": 0.19}, "left_after_its_purge": {"Al*": 10, "cyclo[CCCCHCH]*": 2.1, "O*": 1.3, "Zr(cyclo[C(CH2)CHCHCHCH])*": 1.3, "cyclo[C(CH)CCCHCH]*": 0.13, "C*": 0.077}, "change_in_solids": {"Al(s)": 1.9}}, {"dose": "H2", "gases_given_off_less_taken_up": {"C2H2(g)": 1.4, "H2(g)": -0.94, "CH3(g)": 0.0063, "cyclo[C(CH2)CHCHCHCH](g)": 0.0061}, "left_after_its_purge": {"Al*": 10, "O*": 1.3, "Zr(cyclo[C(CH2)CHCHCHCH])*": 1.3, "cyclo[CCCCHCH]*": 0.84, "cyclo[C(CH)CCCHCH]*": 0.62, "C*": 0.34}, "change_in_solids": {}}], "atoms_still_piling_up_in_each_cycle": {"H": 0.0065}}, "simulated_window_up_to_400_°C": {"rev-vdW-DF2": "none", "r²SCAN+rVV10": "none", "optB88-vdW": "none", "RPBE": "none", "agreement": "No functional has one.", "rev-vdW-DF2, if every adsorbate crowds every other": "none"}}